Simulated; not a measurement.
{"formula": "Ti6AgIn5", "space_group": "Cmmm", "property": "altermagnetism and spin splitting", "method": {"name": "r²SCAN", "program": "dft", "known_error": "Its classing of a given order agreed with a second analysis for all 137 antiferromagnets in our tests, so it is as sure as the calculated order and structure."}, "notes": ["In the calculated order, spins are parallel out to 4.20 Å, and opposed in all of the Ti2–Ti2 pairs at 4.26 Å and in all of the Ti1–Ti1 pairs at 4.30 Å. An element's sites are numbered as they come in the structure. The real crystal's pattern can be another.", "The remaining notes are on the crystal's structure and ground state.", "r²SCAN can give a metal moments that are too large, or that the real one lacks, and can choose the wrong order."], "values": {"is_altermagnet": false, "largest_spin_moment_within_a_sphere_μB": 1.09, "best_other_order_less_best_altermagnet_meV_per_magnetic_atom": -45}, "structure": {"cell": {"a": 4.185, "b": 12.563, "c": 8.664}, "sites": [["Ti", "4k", 0, 0, 0.2484], ["Ti", "8n", 0, 0.3343, 0.246], ["Ag", "2b", 0.5, 0, 0], ["In", "2c", 0.5, 0, 0.5], ["In", "4i", 0, 0.1603, 0], ["In", "4j", 0, 0.1669, 0.5]], "relaxed_in": "r²SCAN", "starting_structure": "a calculated one from the Alexandria database"}, "ground_state": {"method": "r²SCAN", "program": "dft", "energy_above_hull_meV_per_atom": 0, "magnetic_order": "antiferromagnetic"}, "notes_on_the_results": {"notes": ["It isn't an altermagnet, since an inversion takes one spin's atoms to the other's, which makes the two spins' bands the same at every k-point. Of the orders that were searched, the best altermagnet lies 45 meV per Ti higher. That compares the best order of each sort on the structure and k-points of the search's rougher runs, and so leaves out what each gains by relaxing."]}}